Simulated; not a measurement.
{"series": "added O, on bare Co(0001)", "what_changes": "the coverage", "about": "These values are gathered from the members' own records, and the series may have further members that aren't given here. A pair of members is compared in the methods that have both. The methods disagree on it if two put it in opposite orders, each by more than any stated margin, and it's otherwise too close to tell if one is within that margin. Signs are counted likewise. A percentage is null where the mean size is within the margin. Agreement between methods doesn't show that they're right.", "quantities": [{"quantity": "the mean energy of 1/2 O₂(g) → O(surface), in eV", "methods_and_checks": ["r²SCAN+rVV10, on the lowest structures that a search on learned potentials and DFT's relaxations found. A mean or a change counts from the starting surface. The cell keeps the untreated lattice, so a modified layer can be strained. Energies have no zero-point, thermal or spin–orbit terms, and none is a barrier. Against measurements, r²SCAN+rVV10 overbound atoms on metals by a mean 12% of their bonds (28% for halogens), where RPBE erred by 5%, and its shifts of levels were off by 38%. Both missed our marks."], "members": [{"member": "1.6 per nm², or 1/12 for each (1×1) cell of the unreconstructed face", "note": "The added atoms lie on the surface, and break none of its back bonds. Its own record lists a doubt.", "r²SCAN+rVV10": -2.89, "RPBE": -2.22, "rev-vdW-DF2": -2.69}, {"member": "4.8 per nm², or 1/4 for each (1×1) cell of the unreconstructed face", "note": "The added atoms lie on the surface, and break none of its back bonds. Its own record lists a doubt.", "r²SCAN+rVV10": -2.92, "RPBE": -2.25, "rev-vdW-DF2": -2.69}, {"member": "6.3 per nm², or 1/3 for each (1×1) cell of the unreconstructed face", "note": "The added atoms lie on the surface, and break none of its back bonds. Its own record lists a doubt.", "r²SCAN+rVV10": -2.88, "RPBE": -2.14, "rev-vdW-DF2": -2.62}, {"member": "9.5 per nm², or 1/2 for each (1×1) cell of the unreconstructed face", "note": "The added atoms lie on the surface, and break none of its back bonds. Its own record lists a doubt.", "r²SCAN+rVV10": -2.54, "RPBE": -1.81, "rev-vdW-DF2": -2.31}, {"member": "14.3 per nm², or 3/4 for each (1×1) cell of the unreconstructed face", "note": "Back bonds broken in the cell: 26. Added atoms that lie beneath a neighbour: 4. Atoms other than H, N, O, S and halogens that lie over 1.2 Å from the starting places that they best match: 6 Co (up to 3.7 Å; 4 lifted by over 1.5 Å, and at most 2.1). New bonds among the surface's own atoms: 3 Co–Co. Its own record lists a doubt.", "r²SCAN+rVV10": -2.37, "RPBE": -1.53, "rev-vdW-DF2": -1.88}, {"member": "19.0 per nm², or 1 for each (1×1) cell of the unreconstructed face", "note": "Back bonds broken in the cell: 38. Added atoms that lie beneath a neighbour: 6. Atoms other than H, N, O, S and halogens that lie over 1.2 Å from the starting places that they best match: 9 Co (up to 3.0 Å; 4 lifted by over 1.5 Å, and at most 2.4). With so many moved, another matching of the atoms could give far fewer broken and new bonds. New bonds among the surface's own atoms: 6 Co–Co. Its own record lists a doubt.", "r²SCAN+rVV10": -2.41, "RPBE": -1.43, "rev-vdW-DF2": -1.81}, {"member": "28.5 per nm², or 3/2 for each (1×1) cell of the unreconstructed face", "note": "Back bonds broken in the cell: 38. Added atoms that lie beneath a neighbour: 14. Atoms other than H, N, O, S and halogens that lie over 1.2 Å from the starting places that they best match: 5 Co (up to 3.3 Å; 3 lifted by over 1.5 Å, and at most 2.9). New bonds among the surface's own atoms: 4 Co–Co. Its own record lists a doubt.", "r²SCAN+rVV10": -2.33, "RPBE": -1.36, "rev-vdW-DF2": -1.91}], "agreement": {"margin": 0.03, "all methods": {"on_each_member's_sign": {"agree": 7, "disagree": 0}, "on_each_pair's_order": {"agree": 16, "disagree": 2, "too_close_to_tell": 3}}, "RPBE against r²SCAN+rVV10": {"on_each_member's_sign": {"agree": 7, "disagree": 0}, "on_each_pair's_order": {"agree": 18, "disagree": 1, "too_close_to_tell": 2}, "mean_difference": 0.8, "mean_absolute_difference_as_percent_of_the_mean_size": 30.5, "mean_absolute_difference_in_changes_between_members_as_percent_of_their_mean_size": 50.0}, "rev-vdW-DF2 against r²SCAN+rVV10": {"on_each_member's_sign": {"agree": 7, "disagree": 0}, "on_each_pair's_order": {"agree": 16, "disagree": 2, "too_close_to_tell": 3}, "mean_difference": 0.347, "mean_absolute_difference_as_percent_of_the_mean_size": 13.2, "mean_absolute_difference_in_changes_between_members_as_percent_of_their_mean_size": 58.2}}}, {"quantity": "the change of the work function, in eV", "methods_and_checks": [{"for": ["1.6 per nm², or 1/12 for each (1×1) cell of the unreconstructed face", "4.8 per nm², or 1/4 for each (1×1) cell of the unreconstructed face", "6.3 per nm², or 1/3 for each (1×1) cell of the unreconstructed face", "9.5 per nm², or 1/2 for each (1×1) cell of the unreconstructed face"], "about": "r²SCAN+rVV10, on the lowest structures that a search on learned potentials and DFT's relaxations found. A mean or a change counts from the starting surface. The cell keeps the untreated lattice, so a modified layer can be strained. Energies have no zero-point, thermal or spin–orbit terms, and none is a barrier. Against measurements, r²SCAN+rVV10 overbound atoms on metals by a mean 12% of their bonds (28% for halogens), where RPBE erred by 5%, and its shifts of levels were off by 38%. Both missed our marks."}, {"for": ["14.3 per nm², or 3/4 for each (1×1) cell of the unreconstructed face", "19.0 per nm², or 1 for each (1×1) cell of the unreconstructed face", "28.5 per nm², or 3/2 for each (1×1) cell of the unreconstructed face"], "about": "r²SCAN+rVV10, on the lowest structures that a search on learned potentials and DFT's relaxations found. A mean or a change counts from the starting surface. The cell keeps the untreated lattice, so a modified layer can be strained. Energies have no zero-point, thermal or spin–orbit terms, and none is a barrier. Against measurements, r²SCAN+rVV10 overbound atoms on metals by a mean 12% of their bonds (28% for halogens), where RPBE erred by 5%, and its shifts of levels were off by 38%. Both missed our marks. A rebuilt layer's shift of levels depends on the structure that its search ended in, which all the methods share. In 76 such layers a second search moved it by a mean 22% (0.24 eV) in r²SCAN+rVV10, and by up to 2 eV, with a change of sign. It moved 78 plain overlayers' shifts by a mean 4%, and seven of those by 0.05 to 0.5 eV."}], "members": [{"member": "1.6 per nm², or 1/12 for each (1×1) cell of the unreconstructed face", "note": "Its own record lists a doubt.", "r²SCAN+rVV10": 0.13, "RPBE": 0.16, "rev-vdW-DF2": 0.18}, {"member": "4.8 per nm², or 1/4 for each (1×1) cell of the unreconstructed face", "note": "Its own record lists a doubt.", "r²SCAN+rVV10": 0.49, "RPBE": 0.6, "rev-vdW-DF2": 0.64}, {"member": "6.3 per nm², or 1/3 for each (1×1) cell of the unreconstructed face", "note": "Its own record lists a doubt.", "r²SCAN+rVV10": 0.82, "RPBE": 0.86, "rev-vdW-DF2": 0.89}, {"member": "9.5 per nm², or 1/2 for each (1×1) cell of the unreconstructed face", "note": "Its own record lists a doubt.", "r²SCAN+rVV10": 1.57, "RPBE": 1.32, "rev-vdW-DF2": 1.32}, {"member": "14.3 per nm², or 3/4 for each (1×1) cell of the unreconstructed face", "note": "Its own record lists a doubt.", "r²SCAN+rVV10": -0.04, "RPBE": -0.06, "rev-vdW-DF2": 0.01}, {"member": "19.0 per nm², or 1 for each (1×1) cell of the unreconstructed face", "note": "Its own record lists a doubt.", "r²SCAN+rVV10": -0.03, "RPBE": -0.2, "rev-vdW-DF2": -0.13}, {"member": "28.5 per nm², or 3/2 for each (1×1) cell of the unreconstructed face", "note": "Its own record lists a doubt.", "r²SCAN+rVV10": 0.07, "RPBE": -0.17, "rev-vdW-DF2": -0.12}], "agreement": {"margin": 0.03, "RPBE against r²SCAN+rVV10": {"on_each_member's_sign": {"agree": 5, "disagree": 1, "too_close_to_tell": 1}, "on_each_pair's_order": {"agree": 18, "disagree": 1, "too_close_to_tell": 2}, "mean_difference": -0.0714, "mean_absolute_difference_as_percent_of_the_mean_size": 27.3, "mean_absolute_difference_in_changes_between_members_as_percent_of_their_mean_size": 26.5}, "rev-vdW-DF2 against r²SCAN+rVV10": {"on_each_member's_sign": {"agree": 4, "disagree": 1, "too_close_to_tell": 2}, "on_each_pair's_order": {"agree": 18, "disagree": 1, "too_close_to_tell": 2}, "mean_difference": -0.0314, "mean_absolute_difference_as_percent_of_the_mean_size": 27.3, "mean_absolute_difference_in_changes_between_members_as_percent_of_their_mean_size": 26.9}}}, {"quantity": "the energy to take off Co(g), in eV", "methods_and_checks": ["r²SCAN+rVV10. Each value is one local removal from the lowest structure that a search found, with ligands from within 5 Å. What stays behind was only relaxed, so a value is an upper bound, and can jump by several eV between members with the atom that was within reach and how well its hole heals. All the methods share those structures, so their agreement doesn't make such a jump a trend in etching. None has been checked against a measurement. The cell keeps the untreated lattice, so a modified layer can be strained. Energies have no zero-point, thermal or spin–orbit terms, and none is a barrier."], "members": [{"member": "1.6 per nm², or 1/12 for each (1×1) cell of the unreconstructed face", "note": "Bonds cut: 9 Co–Co and 1 Co–O. Its own record lists a doubt.", "r²SCAN+rVV10": 5.86, "RPBE": 5.26, "rev-vdW-DF2": 6.18}, {"member": "4.8 per nm², or 1/4 for each (1×1) cell of the unreconstructed face", "note": "Bonds cut: 9 Co–Co and 1 Co–O. Its own record lists a doubt.", "r²SCAN+rVV10": 5.83, "RPBE": 5.35, "rev-vdW-DF2": 6.27}, {"member": "6.3 per nm², or 1/3 for each (1×1) cell of the unreconstructed face", "note": "Bonds cut: 9 Co–Co and 1 Co–O. Its own record lists a doubt.", "r²SCAN+rVV10": 5.64, "RPBE": 5.07, "rev-vdW-DF2": 6.11}, {"member": "9.5 per nm², or 1/2 for each (1×1) cell of the unreconstructed face", "note": "Bonds cut: 9 Co–Co and 1 Co–O. Its own record lists a doubt.", "r²SCAN+rVV10": 5.2, "RPBE": 4.78, "rev-vdW-DF2": 5.64}, {"member": "14.3 per nm², or 3/4 for each (1×1) cell of the unreconstructed face", "note": "Bonds cut: 7 Co–Co and 1 Co–O. Its own record lists a doubt.", "r²SCAN+rVV10": 5.37, "RPBE": 5.01, "rev-vdW-DF2": 6.03}, {"member": "19.0 per nm², or 1 for each (1×1) cell of the unreconstructed face", "note": "Bonds cut: 6 Co–Co and 2 Co–O. Its own record lists a doubt.", "r²SCAN+rVV10": 4.83, "RPBE": 3.75, "rev-vdW-DF2": 4.73}, {"member": "28.5 per nm², or 3/2 for each (1×1) cell of the unreconstructed face", "note": "Bonds cut: 1 Co–Co and 4 Co–O. Its own record lists a doubt.", "r²SCAN+rVV10": 5.27, "RPBE": 3.57, "rev-vdW-DF2": 4.31}], "agreement": {"margin": 0.03, "all methods": {"on_each_member's_sign": {"agree": 7, "disagree": 0}, "on_each_pair's_order": {"agree": 18, "disagree": 2, "too_close_to_tell": 1}}, "RPBE against r²SCAN+rVV10": {"on_each_member's_sign": {"agree": 7, "disagree": 0}, "on_each_pair's_order": {"agree": 18, "disagree": 2, "too_close_to_tell": 1}, "mean_difference": -0.744, "mean_absolute_difference_as_percent_of_the_mean_size": 13.7, "mean_absolute_difference_in_changes_between_members_as_percent_of_their_mean_size": 115.7}, "rev-vdW-DF2 against r²SCAN+rVV10": {"on_each_member's_sign": {"agree": 7, "disagree": 0}, "on_each_pair's_order": {"agree": 18, "disagree": 2, "too_close_to_tell": 1}, "mean_difference": 0.181, "mean_absolute_difference_as_percent_of_the_mean_size": 8.9, "mean_absolute_difference_in_changes_between_members_as_percent_of_their_mean_size": 129.7}}}, {"quantity": "the energy to take off CoO(g), in eV", "methods_and_checks": ["r²SCAN+rVV10. Each value is one local removal from the lowest structure that a search found, with ligands from within 5 Å. What stays behind was only relaxed, so a value is an upper bound, and can jump by several eV between members with the atom that was within reach and how well its hole heals. All the methods share those structures, so their agreement doesn't make such a jump a trend in etching. None has been checked against a measurement. The cell keeps the untreated lattice, so a modified layer can be strained. Energies have no zero-point, thermal or spin–orbit terms, and none is a barrier."], "members": [{"member": "1.6 per nm², or 1/12 for each (1×1) cell of the unreconstructed face", "note": "Bonds cut: 9 Co–Co and 3 Co–O. It had none of its 1 ligand, and took 1 from other atoms. Its own record lists a doubt.", "r²SCAN+rVV10": 7.34, "RPBE": 5.94, "rev-vdW-DF2": 7.12}, {"member": "4.8 per nm², or 1/4 for each (1×1) cell of the unreconstructed face", "note": "Bonds cut: 9 Co–Co and 3 Co–O. It had none of its 1 ligand, and took 1 from other atoms. Its own record lists a doubt.", "r²SCAN+rVV10": 6.66, "RPBE": 5.37, "rev-vdW-DF2": 6.5}, {"member": "6.3 per nm², or 1/3 for each (1×1) cell of the unreconstructed face", "note": "Bonds cut: 9 Co–Co and 2 Co–O. It had 1 of its 1 ligand already. Its own record lists a doubt.", "r²SCAN+rVV10": 6.83, "RPBE": 5.41, "rev-vdW-DF2": 6.68}, {"member": "9.5 per nm², or 1/2 for each (1×1) cell of the unreconstructed face", "note": "Bonds cut: 9 Co–Co and 2 Co–O. It had 1 of its 1 ligand already. Its own record lists a doubt.", "r²SCAN+rVV10": 5.64, "RPBE": 4.31, "rev-vdW-DF2": 5.65}, {"member": "14.3 per nm², or 3/4 for each (1×1) cell of the unreconstructed face", "note": "Bonds cut: 4 Co–Co and 4 Co–O. It had 1 of its 1 ligand already. Its own record lists a doubt.", "r²SCAN+rVV10": 5.35, "RPBE": 4.05, "rev-vdW-DF2": 4.97}, {"member": "19.0 per nm², or 1 for each (1×1) cell of the unreconstructed face", "note": "Bonds cut: 4 Co–Co and 5 Co–O. It had 1 of its 1 ligand already. Its own record lists a doubt.", "r²SCAN+rVV10": 5.42, "RPBE": 3.23, "rev-vdW-DF2": 3.89}, {"member": "28.5 per nm², or 3/2 for each (1×1) cell of the unreconstructed face", "note": "Bonds cut: 1 Co–Co and 5 Co–O. It had 1 of its 1 ligand already. Its own record lists a doubt.", "r²SCAN+rVV10": 6.11, "RPBE": 4.07, "rev-vdW-DF2": 4.9}], "agreement": {"margin": 0.03, "all methods": {"on_each_member's_sign": {"agree": 7, "disagree": 0}, "on_each_pair's_order": {"agree": 18, "disagree": 3}}, "RPBE against r²SCAN+rVV10": {"on_each_member's_sign": {"agree": 7, "disagree": 0}, "on_each_pair's_order": {"agree": 18, "disagree": 2, "too_close_to_tell": 1}, "mean_difference": -1.57, "mean_absolute_difference_as_percent_of_the_mean_size": 25.3, "mean_absolute_difference_in_changes_between_members_as_percent_of_their_mean_size": 43.5}, "rev-vdW-DF2 against r²SCAN+rVV10": {"on_each_member's_sign": {"agree": 7, "disagree": 0}, "on_each_pair's_order": {"agree": 18, "disagree": 3}, "mean_difference": -0.52, "mean_absolute_difference_as_percent_of_the_mean_size": 8.4, "mean_absolute_difference_in_changes_between_members_as_percent_of_their_mean_size": 70.9}}}]}